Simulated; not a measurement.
{"formula": "Ti3CrCo2", "space_group": "P4/mmm", "property": "magnetic ground state among collinear orders", "method": {"name": "r²SCAN", "program": "dft", "known_error": "On metals of V to Ni other than oxides and halides in our tests, it told rightly whether a magnet has a net moment or is an antiferromagnet in 82 of 96, made strong magnets' net moments 14% too large on average, and gave moments to 13 of 22 that have no magnetic order. Its competing phases and elements may have used any of our builds. Put on one zero, their energies agreed within 0.13 meV per atom in nine of ten, but about one magnetic run in fifty ended in another state."}, "notes": ["The moments are spins alone, and a site's is that within a sphere whose radius is about 0.4 of its atom's shortest bond.", "A label such as Ti1 counts that element's sites, in the structure's order.", "The polarisation is averaged over about 0.1 eV.", "Moments that are too large can reverse the polarisation's sign, as they do in iron.", "r²SCAN puts the magnetic metals Cr, Fe and Co too low in energy beside many of their compounds, so one that has been made can seem unstable, most of all where that element is among its competing phases.", "In our tests r²SCAN made most magnetic metals' net moments too large, a few by over half. A weak moment can be several times too large, and even a large one may not be real."], "caution": "Some of these results are doubtful; see the notes after them.", "structure": {"cell": {"a": 2.993, "c": 9.13}, "sites": [["Ti", "1a", 0, 0, 0], ["Ti", "2g", 0, 0, 0.3287], ["Cr", "1d", 0.5, 0.5, 0.5], ["Co", "2h", 0.5, 0.5, 0.1601]], "relaxed_in": "r²SCAN", "starting_structure": "a calculated one from the Alexandria database"}, "values": {"magnetic_order": "ferrimagnetic", "kind_of_order_is_decided_in_this_method": true, "net_moment_μB_per_formula_unit": 0.16, "magnetisation_T": 0.023, "site_moments_μB": {"Ti1": -0.32, "Ti2": 0.18, "Cr": -1.9, "Co": 1.27}, "spin_polarisation_at_fermi_level_percent": 70, "list_of_orders": [{"order": "the ground state's order (spins opposed in none of the Co–Co pairs at 2.96 Å, none of the Cr–Cr pairs at 2.99 Å and all of the Co–Cr pairs at 3.11 Å)", "energy_meV_per_magnetic_atom": -6.1}, {"order": "parallel spins", "energy_meV_per_magnetic_atom": 0}, {"order": "spins opposed in all of the Co–Co pairs at 2.96 Å, none of the Cr–Cr pairs at 2.99 Å and all of the Co–Cr pairs at 3.11 Å", "energy_meV_per_magnetic_atom": 6.5}]}, "ground_state": {"method": "r²SCAN", "program": "dft", "energy_above_hull_meV_per_atom": 27}, "notes_on_the_results": {"notes": ["By their coarse meshes of k-points, the list's energies can be several meV off.", "Spins are parallel out to 2.99 Å, and opposed in all of the Co–Cr pairs at 3.10 Å and in none of the Co–Co pairs at 4.18 Å.", "This is the lowest state found from 21 collinear starts. The list's distances and energies, per Cr or Co atom, are from rougher runs with fewer k-points, on the structure relaxed from parallel spins. With the two compared states relaxed and with the full k-points, this state lies 8.9 meV per Cr or Co atom below parallel spins. The list leaves out further states, from +35 up."]}}